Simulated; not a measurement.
{"formula": "Sc6Mo7", "space_group": "R-3m", "property": "relaxed structure and formation energy", "method": {"name": "r²SCAN", "program": "dft", "known_error": "On alloys and other crystals with few anions or none in our tests, it missed measured formation enthalpies by 0.05 eV per atom and volumes by 1.5% on average. Its competing phases and elements may have used any of our builds. Put on one zero, their energies agreed within 0.13 meV per atom in nine of ten, but about one magnetic run in fifty ended in another state."}, "notes": ["A learned potential took the relaxation's first steps, and DFT finished it. No distortion of lower symmetry was looked for, except any that an order of spins or orbitals brings, so the crystal may be unstable against one.", "The hull is built from a list of measured and predicted phases of these elements, in the same method. Most of those were relaxed by a learned potential and then loosely by DFT, which in a few left the potential's cell as it was.", "In our tests the cohesive energies of 22 transition metals missed by 0.4 eV per atom on average, and a compound carries its elements' errors in proportion.", "The states at the Fermi level are averaged over about 0.1 eV.", "A label such as Sc1 counts that element's sites, in the structure's order.", "The formation energy is relative to hcp Sc (ferromagnetic in r²SCAN, unlike the real metal; the moments lower that metal by about 40 meV per Sc atom) and bcc Mo.", "Our list of phases has no other structure of this formula, so none was compared."], "structure": {"cell": {"a": 5.371, "c": 29.597}, "sites": [["Sc", "6c", 0, 0, 0.1681], ["Sc", "6c", 0, 0, 0.3498], ["Sc", "6c", 0, 0, 0.4514], ["Mo", "3a", 0, 0, 0], ["Mo", "18h", 0.1647, 0.8353, 0.7412]], "relaxed_in": "r²SCAN", "before_relaxation": {"source": "a calculated one from the Alexandria database", "space_group": "R-3m", "cell": {"a": 5.386, "c": 29.641}, "sites": [["Sc", "6c", 0, 0, 0.1682], ["Sc", "6c", 0, 0, 0.3495], ["Sc", "6c", 0, 0, 0.4514], ["Mo", "3a", 0, 0, 0], ["Mo", "18h", 0.1646, 0.8354, 0.7415]]}}, "values": {"formation_energy_eV_per_atom": 0.099, "energy_above_hull_meV_per_atom": 99, "cohesive_energy_eV_per_atom": 4.79, "band_gap_eV": 0.0, "states_at_fermi_level_per_eV_per_atom": 1.14, "unenhanced_sommerfeld_coefficient_mJ_per_K2_per_mol_of_atoms": 2.7, "density_g_per_cm3": 6.34, "volume_Å3_per_atom": 18.96, "magnetic_order": "none", "dimensions_of_bonding": 3, "is_polar": false, "nearest_neighbours_Å": {"Mo–Mo": 2.65, "Sc–Sc": 2.88, "Sc–Mo": 2.98}, "neighbours": {"Sc1": "6 Mo (3 at 3.09 and 3 at 3.18 Å) and 9 Sc (3 at 3.10, 3 at 3.40 and 3 at 3.44 Å)", "Sc2": "4 Sc (1 at 3.01 and 3 at 3.25 Å) and 12 Mo (3 at 3.10, 3 at 3.14 and 6 at 3.19 Å)", "Sc3": "8 Sc (2 at 2.88 to 3.01 and 6 at 3.40 to 3.44 Å) and 6 Mo at 2.98 Å", "Mo1": "6 Mo at 2.71 Å and 6 Sc at 3.14 Å [icosahedron]", "Mo2": "5 Mo (2 at 2.65, 1 at 2.71 and 2 at 2.72 Å) and 7 Sc at 2.98 to 3.19 Å [icosahedron]"}, "lowest_mixture_of_other_formulas": [{"formula": "Mo", "share_of_atoms": 0.538}, {"formula": "Sc", "share_of_atoms": 0.462}], "energy_above_that_mixture_meV_per_atom": 99}, "notes_on_the_results": {"notes": ["No lower state came from starting with parallel or opposed spins."]}, "run_times": {"relaxation_and_ground_state": ["The learned potential PET-MAD, first guess at the structure, which DFT may not use (13 atoms): 14 s on 4 vCPUs (AMD EPYC).", "r²SCAN single point, 18 runs (13 atoms): from 12 s (200 k-points, light settings) to 62 s (196 k-points, spin-polarised, light settings) on 4 vCPUs, summing to 10 min.", "r²SCAN single point, 3 runs (spin-polarised, light settings): from 23 s (26 atoms, 98 k-points) to 40 s (13 atoms, 196 k-points) on 16 vCPUs (AMD EPYC), summing to 99 s.", "r²SCAN relaxation, 2 runs (13 atoms, 5 steps): 10 s (196 k-points) and 14 s (400 k-points) on 16 vCPUs (AMD EPYC).", "r²SCAN single point with band energies (13 atoms, 242 k-points, bands at 98 k-points): 14 s on 16 vCPUs (AMD EPYC).", "Together these used 79 vCPU-minutes."]}}